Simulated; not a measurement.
{"formula": "CaFe2F10", "space_group": "Pc", "property": "piezoelectric response", "method": {"name": "r²SCAN+U (U = 2.5 eV on Fe), from the Berry phases and stresses of strained cells, the Born charges and the vibrations at Γ, at 0 K, with those charges from Berry phases, and with the electronic permittivity in HSE06, in its magnetic order", "program": "dft", "known_error": "In our tests of r²SCAN on three crystals like wurtzite, d₃₃ was 2 to 20% from the measured one, and a soft crystal's coefficients, or those whose electrons' and atoms' parts largely cancel, can be much further off; none of those tests was on a magnet."}, "notes": ["Perturbation theory here doesn't take r²SCAN with spin, so the electronic permittivity, on which k² and g rest in part, is HSE06's. In our tests HSE06's electronic permittivity was 5% below the measured one in MnO, and 7 to 25% below PBEsol+U's in four oxides.", "The coefficients are the independent ones of one domain, in Voigt's notation, with x along a and y in the plane of a and b. e is for a held strain, and d for a free crystal. Both change sign in the inverted crystal.", "The remaining notes are on the crystal's structure and ground state.", "In our tests on five chlorides and bromides, the gap in r²SCAN with a U was up to 1.5 eV too narrow. We have tested no fluoride, whose gap may be several eV too narrow.", "r²SCAN+U can choose the wrong magnetic order, or give one to a crystal that really has none."], "caution": "Some of these results are doubtful; see the notes after them.", "structure": {"cell": {"a": 5.332, "b": 9.902, "c": 7.626, "beta": 111.4}, "sites": [["Ca", "2a", 0, 0.2354, 0], ["Fe", "2a", 0.3495, 0.0082, 0.3514], ["Fe", "2a", 0.5781, 0.498, 0.6271], ["F", "2a", 0.0707, 0.1236, 0.2931], ["F", "2a", 0.119, 0.1272, 0.7597], ["F", "2a", 0.2952, 0.4019, 0.5893], ["F", "2a", 0.3278, 0.0545, 0.092], ["F", "2a", 0.3734, 0.3537, 0.0296], ["F", "2a", 0.5686, 0.1378, 0.4524], ["F", "2a", 0.5816, 0.4496, 0.3788], ["F", "2a", 0.628, 0.1045, 0.8846], ["F", "2a", 0.7944, 0.3586, 0.7378], ["F", "2a", 0.8687, 0.3984, 0.1611]], "relaxed_in": "r²SCAN+U (U = 2.5 eV on Fe)", "starting_structure": "a calculated one from the Materials Project"}, "values": {"largest_longitudinal_e_C_per_m2": 0.17, "largest_longitudinal_d_pC_per_N": null, "largest_shear_d_pC_per_N": null, "size_of_hydrostatic_d_pC_per_N": 10.1, "largest_longitudinal_g_mV_m_per_N": null, "largest_thickness_coupling_k2_percent": 1.9, "largest_shear_thickness_coupling_k2_percent": null, "largest_clamped_film_e31f_C_per_m2": 0.19, "largest_harvesting_figure_GPa": 0.54, "e_C_per_m2": {"e11": 0.13, "e12": 0.01, "e13": 0.06, "e15": -0.03, "e24": -0.03, "e26": -0.06, "e31": -0.14, "e32": -0.13, "e33": -0.13, "e35": -0.05}, "d_pC_per_N": null, "elastic_constants_GPa": {"C11": 21.5, "C12": 21.6, "C13": 11.9, "C22": 45.8, "C23": 16.1, "C33": 56.6, "C44": 21.0, "C55": 13.4, "C66": 21.2, "C15": -0.8, "C25": 2.1, "C35": -14.2, "C46": 3.9}}, "ground_state": {"method": "r²SCAN+U", "program": "dft", "energy_above_hull_meV_per_atom": 8, "magnetic_order": "antiferromagnetic"}, "notes_on_the_results": {"notes": ["The longitudinal e is largest in size along (x, y, z) = (−0.92, 0.00, 0.39), at −0.17 C/m². Of that, +0.05 comes from the electrons with the atoms held, and −0.22 from the atoms' shifts.", "A plate's most nearly longitudinal thickness vibration has a coupling k² of up to 1.9%, with the plate's normal along (x, y, z) = (−1.00, 0.00, 0.06). Along it, the static permittivity with the cell held is 5.4, and the stiffness against stretching is 22 GPa. A shear thickness vibration's k² is too unsure to count as a result, since a small error in the forces would change it by more than a quarter.", "In a film that its substrate holds in the plane, the transverse coefficient e₃₁,f, which is the charge on its faces for a stretch in the plane, is up to 0.19 C/m² in size, with the film's normal along (x, y, z) = (−0.44, 0.00, 0.90). With that normal, e₃₁,f is −0.19 C/m² for a stretch along (x, y, z) = (0.90, 0.00, 0.44), against −0.10 for one across that. Of the −0.19, +0.02 comes from the electrons with the atoms held, and −0.21 from the atoms' shifts. The harvesting figure e₃₁,f²/ε is up to 0.54 GPa, with the normal along (x, y, z) = (−0.66, 0.60, 0.45), where e₃₁,f is 0.18 C/m² in size and the film's relative permittivity is 6.5.", "The strain coefficients d are too unsure to count one by one, since together they would change by more than a quarter with C₁₁, C₂₂, … C₆₆ each 1 GPa stiffer and the vibrations stiffer by their likely error. Most of that change comes from the vibrations, the lowest of which is at 34 cm⁻¹. So stiffened, the largest longitudinal d would be 7.8 pC/N, a plate's largest voltage coefficient g would be 159 mV m/N and the largest shear coefficient would be 10.2 pC/N. The hydrostatic coefficient, which is the polarisation that an equal pressure on all sides gives, is less sensitive, and is 10.1 pC/N in size.", "Those oversensitive figures came out as follows: the shear k² 2.0%, the largest longitudinal d 11.4 pC/N, a plate's largest g 227.2 mV m/N and the largest shear coefficient 15.3 pC/N.", "For comparison, the crystal was relaxed again and calculated wholly in PBEsol, with a U of 3.5 eV on Fe. Its volume there is 2.2% larger. Its gap on the k-mesh is then 1.25 eV. That gives a largest longitudinal e of 0.16 C/m² and d of 5.7 pC/N. That relaxation, and any run in PBEsol with phonons or Berry phases, count in this record's times, but not in its values."]}, "run_times": {"this_property": ["r²SCAN+U finite-difference Γ-point phonons with their ground state (26 atoms, 60 k-points, spin-polarised): 69 min on 16 vCPUs (Intel Xeon).", "r²SCAN+U single point with Berry-phase polarisation, 88 runs (26 atoms, 140 k-points, spin-polarised): 37 s to 2.4 min each on 16 vCPUs, summing to 2.2 h.", "HSE06 single point (26 atoms, 24 k-points, spin-polarised): 15 min on 16 vCPUs (Intel Xeon).", "HSE06 DFPT permittivity and Born charges with their ground state (26 atoms, 24 k-points, further k-points of its own for the field's response, spin-polarised): 27 min on 32 vCPUs (Intel Xeon).", "PBEsol+U single point, 3 runs (26 atoms, spin-polarised): from 13 s (36 k-points) to 29 s (108 k-points) on 16 vCPUs, summing to 61 s.", "PBEsol+U search for the lowest filling of the orbitals (26 atoms, 6 k-points, spin-polarised, light settings): 26 s on 4 vCPUs (Intel Xeon).", "PBEsol+U relaxation (26 atoms, 36 k-points, spin-polarised, 6 steps): 39 s on 16 vCPUs (Intel Xeon).", "PBEsol+U single point with band energies, 2 runs (26 atoms, 108 k-points, spin-polarised): 34 s (bands at 29 k-points) and 2.5 min (bands at 108 k-points) on 16 vCPUs.", "PBEsol+U DFPT Γ-point phonons, permittivity and Born charges with their ground state (26 atoms, 60 k-points, further k-points of its own for the field's response, spin-polarised): 21 min on 16 vCPUs (Intel Xeon).", "PBEsol+U single point with Berry-phase polarisation, 9 runs (26 atoms, 120 k-points, spin-polarised): 24 s to 2.0 min each on 16 vCPUs, summing to 9.2 min.", "Together these used 81 vCPU-hours."]}}